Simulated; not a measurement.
{"formula": "RbTlO2", "space_group": "R-3m", "property": "band gap under pressure", "method": {"name": "r²SCAN, from cells of slightly less and more volume with the shape and atoms relaxed, at 0 K", "program": "dft", "known_error": "In our tests of r²SCAN on nine mostly stiff crystals without moments, the gap's dE/d ln V was on average 1.0 eV from the measured one and its dE/dP 7 meV per GPa, though a soft crystal's error per GPa can be many times that."}, "notes": ["The slopes leave out spin–orbit coupling, which can change them.", "The remaining notes are on the crystal's structure and ground state.", "The gap in r²SCAN is typically 20 to 30% too narrow, by our tests."], "values": {"gap_slope_with_pressure_meV_per_GPa": 45.3, "gap_slope_with_log_volume_eV": -3.76, "least_direct_gap_slope_with_log_volume_eV": -4.06, "hydrostatic_bulk_modulus_GPa": 83.0}, "structure": {"cell": {"a": 3.484, "c": 19.192}, "sites": [["Rb", "3a", 0, 0, 0], ["Tl", "3b", 0, 0, 0.5], ["O", "6c", 0, 0, 0.2281]], "relaxed_in": "r²SCAN", "starting_structure": "a calculated one from the Materials Project"}, "ground_state": {"method": "r²SCAN", "program": "dft", "energy_above_hull_meV_per_atom": 0, "band_gap_eV": 1.29, "band_gap_with_spin_orbit_eV": 1.27, "magnetic_order": "none"}, "notes_on_the_results": {"notes": ["With 2% less and more volume (steps of 0.02 in ln V), and the shape and atoms relaxed, the pressure changes by +1.74 and −1.58 GPa, which is a bulk modulus of 83.0 GPa. Each 1% of volume changes a by 0.31% and c by 0.38%.", "The r²SCAN gap changes by +76 meV when squeezed and by −75 meV when stretched, so dE/d ln V is −3.76 eV and dE/dP is 45.3 meV per GPa.", "The least direct gap changes by +82 meV when squeezed and by −80 meV when stretched, so its dE/d ln V is −4.06 eV and its dE/dP is 49.0 meV per GPa."]}, "run_times": {"this_property": ["r²SCAN relaxation in a fixed cell, 5 runs (4 atoms, 578 k-points): from 7 s (2 steps) to 8 s (3 steps) on 4 vCPUs (AMD EPYC), summing to 36 s.", "r²SCAN single point with band energies, 3 runs (4 atoms, 196 k-points): from 5 s (bands at 57 k-points) to 5 s (bands at 36 k-points) on 4 vCPUs (AMD EPYC), summing to 15 s.", "Together these used 3.4 vCPU-minutes."]}}